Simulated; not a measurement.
{"step": "CHC(C)O* → CCO* + CH*", "face": "RuAl(110)", "about": "Part of a network of reactions for the thermal atomic layer deposition of RuAl on itself. The slab was cut from the crystal at rev-vdW-DF2's lattice (a = 2.993 Å), and is 6.3 Å thick, with its lowest 50% of atoms held and Al and Ru outermost. In rev-vdW-DF2 its surface energy is 42% above that of the lowest face that was tried, (100), at chemical potentials midway between those of the film's equilibria with its two neighbouring solids. In rev-vdW-DF2's tests of this slab with Cl, CO and an adatom, a finer k-mesh than the energies' moved an energy of adsorption by up to 0.007 eV (0.4%), a wider cell (where the site was the same) by 0.01 eV (0.6%), and more held layers by 0.05 eV (2.7%), where the percentages are of those energies' mean size. The clean slab has no moment in rev-vdW-DF2, but r²SCAN+rVV10 has a magnetic state that is 1 meV an atom lower, which isn't used.", "method": "Plane-wave PAW DFT in our DFT code. rev-vdW-DF2 made the structures and vibrations, from starts that learned potentials proposed, and r²SCAN+rVV10, optB88-vdW and RPBE are single points on those structures. optB88-vdW is close kin to rev-vdW-DF2, so their agreement shows little, and RPBE has no dispersion, so it binds large fragments too weakly. A star marks what is adsorbed. Each fragment is alone in its cell on a clean face, where a film that grows is crowded and rough. Energies are electronic, with no zero-point energy unless they say so. The slab is Al32Ru32, with its lowest 32 atoms held, in a cell of 1.01 nm² by 22.5 Å, with a dipole correction. Its k-mesh is 2×2 shifted for structures and 3×3 for energies, which are extrapolated from a Gaussian smearing of 0.2 eV. Each energy had a search for lower electronic states. rev-vdW-DF2's also tested for a magnet, and the other methods have spin only where it found one. Wavenumbers are with the slab held still, so by the reduced mass the stretch of a bond to one of its atoms is too low, by up to about half where that atom is much the lighter. Reactants and products are each at their lowest found, and apart, from runs that aren't among those timed here. Atoms count as bonded within 1.22 times the sum of their covalent radii plus 0.1 Å, and hollows of different stacking aren't told apart.", "search": "The learned potential PET-MAD began 18 scans and 40 guesses with the bonds half made, and refined the lowest, which it also tried at 24 other places. Another learned potential climbed from 32 copies of the lowest tops. DFT tried 1 of the lowest paths, and a lower one may exist. Moves between sites and conformers are taken to be faster than the step. One calculator jumped between all these structures, which is the likely cause of any warning on its trajectory's energy.", "known_errors": ["Against 15 barriers of small molecules on Ru, Rh, Ir and NiAl, derived from measurements (three are those of functionals that match molecular beams, one of them RPBE), the mean absolute error was 0.41 eV (46% of the mean size) in rev-vdW-DF2, 0.50 (55%) in r²SCAN+rVV10, 0.35 (39%) in optB88-vdW and 0.16 (18%) in RPBE. On average rev-vdW-DF2 put the 7 from the gas 0.56 eV (77%) too low, the 5 splittings on the surface 0.29 eV (31%) too low and the 3 recombinations 0.28 eV (22%) too high. In rev-vdW-DF2, 29 differences between them of over 0.2 eV (0.87 on average) were 58% off, and 86% had the right sign. So rev-vdW-DF2 missed our pass mark (0.2 eV and 25%, with differences under 50% off and 85% right in sign). RPBE met it. Trends between faces are barely tested. No measured case had a halogen, a precursor or a large ligand, or was on Mo or a silicide.", "A random 162 steps were searched again on PET-MAD alone, about three times as hard and from another seed. In rev-vdW-DF2 its top was over 0.1 eV lower (about 14% of a typical barrier) in 24, and that much higher in 11. Only 10 of the lower ones were converged saddles that lead to the products, and those were at most 0.5 eV lower.", "As a test of the program alone, VASP made r²SCAN+rVV10 single points on the same structures for 1099 steps of smaller fragments without spin. Its barriers differed from our DFT code's by a mean 0.004 eV (0.6% of their mean size), and by at most 0.03."], "outcome": "The top is a saddle that was converged on DFT's forces, with a negative curvature along its mode. DFT relaxations from its two sides gave the structures before and after it. Those could stop at 0.05 eV/Å, so either may be a shelf and no true minimum.", "top_above_the_reactants_eV": {"rev-vdW-DF2": 0.13, "r²SCAN+rVV10": 0.13, "optB88-vdW": 0.14, "RPBE": 0.15, "range": "0.02 eV, 15% of their mean size (0.01 eV without RPBE)"}, "reaction_energy_eV": {"rev-vdW-DF2": -0.8, "r²SCAN+rVV10": -0.82, "optB88-vdW": -0.82, "RPBE": -0.87, "range": "0.07 eV, 8% of their mean size (0.02 eV without RPBE)", "signs": "agree"}, "rates": {"about": "By transition-state theory, at kT/h over the highest in free energy of the top and the two sides, with no tunnelling, diffusion or count of equivalent paths. Where two fragments meet, a constant is per site, and is to be multiplied by both coverages. The adsorbate's atoms vibrate harmonically on a rigid slab, with imaginary modes and those under 50 cm⁻¹ raised to that, which understates the entropy of what is loosely bound.", "°C": [200, 300, 400], "forward": {"rev-vdW-DF2_zero_point_change_to_the_top_eV": -0.03, "rev-vdW-DF2_prefactor_over_the_top_at_300_°C_per_s": "1.0e+13", "log10_rate_constant_per_s": {"rev-vdW-DF2": [11.9, 12.1, 12.3], "r²SCAN+rVV10": [11.9, 12.1, 12.3], "optB88-vdW": [11.9, 12.1, 12.3], "RPBE": [11.8, 12.0, 12.2], "range": [0.1, 0.1, 0.1], "range_without_RPBE": [0.0, 0.0, 0.0]}}, "backward": {"rev-vdW-DF2_zero_point_change_to_the_top_eV": -0.02, "rev-vdW-DF2_prefactor_over_the_top_at_300_°C_per_s": "7.3e+11", "log10_rate_constant_per_s": {"rev-vdW-DF2": [2.1, 3.8, 5.0], "r²SCAN+rVV10": [2.0, 3.7, 4.9], "optB88-vdW": [1.9, 3.6, 4.8], "RPBE": [1.3, 3.1, 4.4], "range": [0.8, 0.7, 0.6], "range_without_RPBE": [0.2, 0.2, 0.2]}}}, "in_rev-vdW-DF2": {"apart": {"CHC(C)O*": "C to 1 Al and 2 Ru (×2); C to 1 Al", "CH*": "C to 2 Al and 2 Ru", "CCO*": "C to 1 Al and 2 Ru"}, "along_the_path": {"before": {"eV_against_the_top_on_the_structures_mesh": -0.14, "parting_C2–C3_Å": 1.57, "bonded": "C to 1 Al and 2 Ru (×2); C to 1 Al"}, "top": {"eV_against_the_top_on_the_structures_mesh": 0.0, "parting_C2–C3_Å": 1.94, "bonded": "C to 1 Al and 2 Ru (×2); C to 1 Al"}, "after": {"eV_against_the_top_on_the_structures_mesh": -1.04, "parting_C2–C3_Å": 3.87, "bonded": "C to 1 Al and 2 Ru; C to 2 Al and 2 Ru"}}, "at_the_top": {"bonds_to_the_slab_Å": {"C1–Ru(s)": [1.97, 1.97], "C1–Al(s)": [2.1], "C2–Al(s)": [2.43], "C3–Al(s)": [2.04], "C3–Ru(s)": [2.06, 2.06]}, "own_bonds_Å": {"C1–C2": 1.45, "C3–H4": 1.1, "C2–O5": 1.19}, "bader_charge_e": -1.54, "bader_charges_e": {"C1": -0.73, "C2": 0.94, "C3": -0.79, "H4": 0.1, "O5": -1.06}, "work_function_eV": {"clean": 4.91, "with_it": 5.32}, "d_band_centre_of_the_bonded_atoms_when_clean_eV": -0.83, "largest_move_of_a_slab_atom_Å": 0.23, "wavenumbers_cm-1": "350i 62 182 305 366 372 447 527 536 627 630 883 975 1749 2947", "structure_Å": "C1 0.00 0.00 1.22; C2 0.90 -0.64 2.17; C3 2.33 -1.65 1.32; H4 2.75 -1.94 2.30; O5 1.00 -0.71 3.35; Al(s) 1.24 -0.88 -0.22; Ru(s) -1.38 -0.83 0.08; Ru(s) 0.32 1.57 0.08; Ru(s) 3.78 -0.85 0.08; Ru(s) 2.06 -3.27 0.08"}}, "run_times": ["a search for a fragment's poses with the learned potential PET-MAD (69 atoms): 529 s on 16 vCPUs (Intel Xeon).", "a search for a step's saddles with the learned potential PET-MAD (69 atoms): 542 s on 16 vCPUs (AMD EPYC).", "rev-vdW-DF2 search for a saddle and its ends in our DFT code, with the learned potential PET-MAD choosing the steps (69 atoms): 172 s on 16 vCPUs (AMD EPYC).", "rev-vdW-DF2 relaxation of a slab in our DFT code (64 atoms): 22 s on 16 vCPUs (AMD EPYC).", "rev-vdW-DF2 single point on a slab in our DFT code, with a search for lower electronic states, 3 runs (64 to 69 atoms): 40 to 566 s each on 16 vCPUs (AMD EPYC, Intel Xeon).", "r²SCAN+rVV10 single point on a slab in our DFT code, with a search for lower electronic states, 2 runs (64 to 69 atoms): 60 to 125 s each on 16 vCPUs (AMD EPYC).", "optB88-vdW single point on a slab in our DFT code, with a search for lower electronic states, 2 runs (64 to 69 atoms): 47 to 61 s each on 16 vCPUs (Intel Xeon).", "RPBE single point on a slab in our DFT code, with a search for lower electronic states, 2 runs (64 to 69 atoms): 22 to 53 s each on 16 vCPUs (Intel Xeon).", "searches for saddles and their ends with a learned potential, and not DFT (69 atoms): 13 s on one shared H100.", "rev-vdW-DF2 force constants of an adsorbate by finite differences in our DFT code (69 atoms): 272 s on 16 vCPUs (AMD EPYC)."]}